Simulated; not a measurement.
{"property": "energy of a planar fault", "host": "Au", "host_structure": "fcc", "fault": "twin lamella three spacings thick on (1 1 1)", "series": ["The twin lamella three spacings thick on (1 1 1) in fcc crystals", "Planar faults in fcc Au"], "definition": "The energy is the excess over the perfect crystal, for each unit of the fault's area. The energy is the whole inclusion's, with both its faces.", "method": "r²SCAN, with plane waves and PAW, in a periodic cell of 12 atoms with no vacuum, and one fault in its 29 Å. The stacking defines the structure, so none was searched for. The atoms and the cell relaxed along the normal, keeping the threefold symmetry. The plane waves faded out smoothly about a cutoff of 420 eV, with Gaussian smearing of 0.2 eV, and energies are taken to zero width. It was relaxed on 21×21×2 k-points, and its energy is on 38×38×4. The DFT code's search for lower electronic states ran on each final structure, and included magnetic ones. PBEsol, RPBE and LDA repeated it as single points on r²SCAN's structures, at 330, 330 and 330 eV. The structures were scaled by 0.990 for PBEsol, 1.018 for RPBE and 0.981 for LDA, which brings the pure host to that functional's own volume. There is no spin–orbit coupling, and no vibration or temperature. Neighbours are listed out to 3.56 Å, or to 1.22 times the nearest one's distance if that is more.", "known_errors": "Against measured intrinsic faults in eight fcc metals, three of them from compilations, the median error was 7% (11 mJ/m²) in r²SCAN, 9% in PBEsol and 21% in RPBE. Other stackings weren't checked, nor any hcp metal but Co. Cells half as long again moved 14 faults' energies by 1.2 mJ/m² (0.5%) on average, and at most by 9 (2.5%). A metal's expansion is an estimate, corrected by the finer mesh's stress and a guessed stiffness, and can differ by 0.05 Å from its relaxed structure's.", "fault_energy_mJ_per_m2": {"r2SCAN": 30.9, "PBEsol": 30.0, "RPBE": 25.3, "LDA": 29.6}, "agreement": "The methods agree on the sign. They span 5.6, or 19% of their mean size.", "at_the_fault_r2SCAN": {"energy_for_each_cell_of_the_plane_meV": 14.2, "area_of_that_cell_ang2": 7.37, "on_the_coarser_mesh_mJ_per_m2": 31.5, "expansion_along_the_normal_ang": 0.04, "before_relaxing_mJ_per_m2": 34.5, "layers_by_cubic_or_hexagonal_stacking": "cccchcchcccc", "nearest_inequivalent_atoms": [{"element": "Au", "height_ang": -3.59, "stacking": "hexagonal", "neighbours_ang": "6 Au at 2.916, 6 Au at 2.927", "bader_charge_e": 0.0}, {"element": "Au", "height_ang": -1.19, "stacking": "cubic", "neighbours_ang": "9 Au at 2.916, 3 Au at 2.927", "bader_charge_e": 0.0}]}, "perfect_crystal_r2SCAN": {"space_group": "Fm-3m (225)", "unstrained_cell_to_which_the_indices_refer": {"a_ang": 4.124, "b_ang": 4.124, "c_ang": 4.124, "alpha": 90.0, "beta": 90.0, "gamma": 90.0}, "bulk_modulus_at_fixed_shape_and_sites_GPa": 154, "atoms": [{"element": "Au", "neighbours_ang": "12 Au at 2.916", "bader_charge_e": 0.0}]}, "structure_r2SCAN": {"space_group": "P-3m1 (164)", "cell_ang": [[2.916, 0.0, 0.0], [1.458, 2.526, 0.0], [0.0, 0.0, 28.627]], "atoms_ang": ["Au 0.000 0.000 -0.026", "Au 2.916 1.684 2.356", "Au 1.458 0.842 4.737", "Au 0.000 0.000 7.119", "Au 2.916 1.684 9.512", "Au 0.000 0.000 11.906", "Au 1.458 0.842 14.288", "Au 2.916 1.684 16.682", "Au 1.458 0.842 19.075", "Au 0.000 0.000 21.457", "Au 2.916 1.684 23.839", "Au 1.458 0.842 26.220"]}, "run_times": ["r²SCAN relaxation of the perfect crystal, in the DFT code (1 atoms): 12 s on 8 vCPUs (AMD EPYC).", "r²SCAN relaxation of a fault, with single points of it and of the perfect crystal, in the DFT code, in which at least one calculation stopped for want of memory (12 atoms): 908 s on 16 vCPUs (AMD EPYC).", "PBEsol search for the perfect crystal's volume, in the DFT code (1 atoms): 5 s on 8 vCPUs (AMD EPYC).", "PBEsol single points on r²SCAN's structures, in the DFT code (12 atoms): 74 s on 32 vCPUs (Intel Xeon).", "RPBE search for the perfect crystal's volume, in the DFT code (1 atoms): 5 s on 8 vCPUs (AMD EPYC).", "RPBE single points on r²SCAN's structures, in the DFT code (12 atoms): 252 s on 16 vCPUs (Intel Xeon).", "LDA search for the perfect crystal's volume, in the DFT code (1 atoms): 4 s on 8 vCPUs (AMD EPYC).", "LDA single points on r²SCAN's structures, in the DFT code (12 atoms): 340 s on 16 vCPUs (Intel Xeon)."]}